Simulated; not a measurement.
{"formula": "Y5Rh4In", "space_group": "P4/mmm", "property": "plasma frequency and Fermi velocity", "method": {"name": "r²SCAN", "program": "The DFT code and BoltzTraP2 26.3.1", "known_error": "In our tests on 28 metals, its plasma frequencies missed the measured ones by 13% in the median and were mostly too high, most of all in the magnets Fe and FeSn, at 1.7 and 2.6 times the measured."}, "notes": ["BoltzTraP2 interpolated the bands from 4300 irreducible k-points. The sums over the Fermi surface are at 300 K, without spin–orbit coupling. The plasma frequency is Drude's, unscreened. All electrons are taken to have one mean free path λ, which isn't calculated. Correlations that make electrons heavier are left out."], "structure": {"cell": {"a": 3.402, "c": 18.396}, "sites": [["Y", "1a", 0, 0, 0], ["Y", "2g", 0, 0, 0.1878], ["Y", "2g", 0, 0, 0.3749], ["Rh", "2h", 0.5, 0.5, 0.0939], ["Rh", "2h", 0.5, 0.5, 0.2831], ["In", "1d", 0.5, 0.5, 0.5]], "relaxed_in": "r²SCAN", "starting_structure": "a calculated one from the Alexandria database"}, "values": {"plasma_frequency_eV": 3.73, "rms_fermi_velocity_1e5_m_per_s": 4.92, "resistivity_times_mean_free_path_1e-16_ohm_m2": 19.5, "lowest_plasma_frequency_eV": 3.65, "highest_plasma_frequency_eV": 3.9, "resistivity_times_mean_free_path_along_best_axis_1e-16_ohm_m2": 19.1, "resistivity_times_mean_free_path_along_worst_axis_1e-16_ohm_m2": 19.7}, "ground_state": {"method": "r²SCAN", "program": "dft", "energy_above_hull_meV_per_atom": 18, "magnetic_order": "none"}, "notes_on_the_results": {"notes": ["The plasma frequency is 3.65 eV in the ab plane and 3.90 along c, with a root mean square of 3.73. On their own k-mesh, these sums have 0.47 states per eV and atom at the Fermi level.", "The resistivity times λ is 19.7 × 10⁻¹⁶ Ω m² in the ab plane and 19.1 along c, with a harmonic mean of 19.5."]}, "run_times": {"this_property": ["r²SCAN single point with band energies (10 atoms, 256 k-points, bands at 56 k-points): 21 s on 4 vCPUs (AMD EPYC).", "r²SCAN single point with band energies, 14 runs (10 atoms, 256 k-points): from 11 s (bands at 264 k-points) to 42 s (bands at 1,075 k-points) on 16 vCPUs (AMD EPYC), summing to 5.0 min.", "BoltzTraP2, band interpolation and Boltzmann transport, 5 runs (10 atoms, 10 bands): from 10 s (56 irreducible k-points) to 30 s (1,600 irreducible k-points) on 4 vCPUs (AMD EPYC), summing to 81 s.", "BoltzTraP2, band interpolation and Boltzmann transport (10 atoms, 10 bands, 4,300 irreducible k-points): 2.4 min on 32 vCPUs (AMD EPYC).", "Together these used 2.7 vCPU-hours."]}}